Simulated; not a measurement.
{"material": "amorphous Al₀.₈Si₀.₂O₁.₃₇N₀.₁₅ on GaAs", "family": "amorphous insulators on silicon, germanium and other cubic channels", "design": {"channel": "GaAs", "host": "Al", "guest": "Si", "share": 0.2, "nitrogen": 0.1}, "what": "one periodic stack of amorphous Al₀.₈Si₀.₂O₁.₃₇N₀.₁₅ and GaAs(001), with two interfaces", "formula": "Al48Ga48As40N10O93Si12", "method": "A stack is periodic, with two abrupt interfaces on GaAs(001), and has no native oxide, interlayer, hydrogen or fixed charge. Both of the channel's faces end in Ga. The insulator has just enough extra anions to take the electrons of the faces' cut bonds. The insulator was melted and quenched between the faces by the learned potential PET-MAD, with every mass set to 25 u, under restraints that keep the channel whole, its back bonds free of anions, the anions apart and the film unpolarised. Then r²SCAN relaxed it for up to about eight steps at one k-point, with the channel's inner planes held, and lined up the two sides by the potentials at their atoms. The insulator's edges are medians over 6 cells of the glass alone, which PET-MAD quenched and r²SCAN relaxed. They are from PBE0 with 1/ε∞ of exact exchange, in one snapshot of PET-MAD's zero-point and 300 K vibrations. The channel's edges are HSE06's at r²SCAN's lattice, with the valence edge raised as spin–orbit coupling raises r²SCAN's. The code is our DFT code, but for the channel's lattice and spin–orbit shift and the glass's ε∞, which are VASP's.", "check_against_measurements": {"summary": "This method failed its check, against internal photoemission from one group on 12 channels and photoemission from seven groups on silicon. Between channels, a change in the insulator's conduction edge over the channel's valence edge was 0.68 eV off (root mean square), where 0.5 was allowed and predicting no change gives 0.70. A change of insulator was 0.69 eV off for electrons, against 0.64, and 0.87 for holes, against 0.92. Without silica, both were about twice as far off as predicting no change. Against internal photoemission, the conduction edges of insulators other than silica lay 0.5 eV too low on silicon, on average, and 0.5 eV too high on germanium. Barriers for holes were 0.7 eV too high on average, and Al₂O₃'s and HfO₂'s on silicon 0.9 to 2.3 eV too high. Nine of the alloy channels weren't compared, SiGe among them. The channel's gap, which the barrier for electrons subtracts, is unchecked, as are the density, the permittivity and the bonds.", "properties": {}}, "caveats": ["The potential feels no long-range field, and it sets where the ions near the interface end up, and so the interface's dipole. Melting eight pairs again in r²SCAN moved their mean barriers by up to 0.7 eV, and the standard errors leave that out.", "A stack has a gap if r²SCAN gives it over 0.3 eV at its one k-point. The others are averaged in, and the mean is unsound if they are the majority.", "By our own rule, a cell is partly crystallised if its cations' strongest Bragg peak is over half a perfect crystal's. Glassy ones have 0.15 to 0.4 of it, and some lie between.", "The hybrid's gaps of these glasses can miss those of real films by about 2 eV either way. Silica's is 9.9 eV against a measured 8.9 (Afanas'ev and Stesmans, 2000)."], "against_photoemission": "This very pair wasn't compared. In the check's Al₂O₃ on GaAs, the insulator's conduction edge over the channel's valence edge is 0.12 eV below one group's measured value, and the barrier for holes is 1.19 eV above what follows from that group's gap of the insulator. Nitrogen moves the valence edge, and this design may miss by another amount.", "this_stack": {"electron_barrier_ev": 2.215, "hole_barrier_ev": 3.572, "r2scan_gap_at_one_k_point_ev": 1.838}, "mean_of_all_stacks": {"electron_barrier_ev": 2.447, "hole_barrier_ev": 3.341, "percent_with_a_gap": 100.0}, "partly_crystallised": false, "strongest_bragg_peak_of_the_cations": 0.151, "mean_atom_of_the_channel_faces": {"bonds_to_insulator_anions": 2.0, "bonds_to_insulator_cations": 0.375, "bonds_along_the_face": 0.0, "share_with_under_four_bonds": 0.0}, "largest_force_left_ev_angstrom": 0.052, "quench_ps": 13.8, "structure_from_learned_potential": {"lattice_angstrom": [[11.336, 0.0, 0.0], [0.0, 11.336, 0.0], [0.0, 0.0, 31.506]], "sites_fractional": [["Ga", 0.9909, 0.9821, 0.4439], ["Ga", 0.2917, 0.2629, 0.4528], ["Ga", 0.0018, 0.4884, 0.4387], ["Ga", 0.2173, 0.7387, 0.4512], ["Ga", 0.5226, 0.9806, 0.4583], ["Ga", 0.7276, 0.2174, 0.4496], ["Ga", 0.4862, 0.4871, 0.4422], ["Ga", 0.7719, 0.772, 0.4544], ["As", 0.146, 0.3678, 0.404], ["As", 0.3844, 0.1082, 0.4112], ["As", 0.1247, 0.871, 0.4011], ["As", 0.3676, 0.6326, 0.4061], ["As", 0.6293, 0.3685, 0.4047], ["As", 0.8754, 0.1248, 0.4043], ["As", 0.6368, 0.875, 0.4048], ["As", 0.8719, 0.6286, 0.4052], ["Ga", 0.005, 0.2529, 0.3604], ["Ga", 0.254, 0.003, 0.3606], ["Ga", 0.9956, 0.7464, 0.3586], ["Ga", 0.2529, 0.5027, 0.3587], ["Ga", 0.4978, 0.2435, 0.3615], ["Ga", 0.7512, 0.0007, 0.3588], ["Ga", 0.5033, 0.7542, 0.3611], ["Ga", 0.7515, 0.5012, 0.3602], ["As", 0.125, 0.125, 0.3148], ["As", 0.375, 0.375, 0.3148], ["As", 0.125, 0.625, 0.3148], ["As", 0.375, 0.875, 0.3148], ["As", 0.625, 0.125, 0.3148], ["As", 0.875, 0.375, 0.3148], ["As", 0.625, 0.625, 0.3148], ["As", 0.875, 0.875, 0.3148], ["Ga", 0.0, 0.0, 0.2699], ["Ga", 0.25, 0.25, 0.2699], ["Ga", 0.0, 0.5, 0.2699], ["Ga", 0.25, 0.75, 0.2699], ["Ga", 0.5, 0.0, 0.2699], ["Ga", 0.75, 0.25, 0.2699], ["Ga", 0.5, 0.5, 0.2699], ["Ga", 0.75, 0.75, 0.2699], ["As", 0.125, 0.375, 0.2249], ["As", 0.375, 0.125, 0.2249], ["As", 0.125, 0.875, 0.2249], ["As", 0.375, 0.625, 0.2249], ["As", 0.625, 0.375, 0.2249], ["As", 0.875, 0.125, 0.2249], ["As", 0.625, 0.875, 0.2249], ["As", 0.875, 0.625, 0.2249], ["Ga", 0.0, 0.25, 0.1799], ["Ga", 0.25, 0.0, 0.1799], ["Ga", 0.0, 0.75, 0.1799], ["Ga", 0.25, 0.5, 0.1799], ["Ga", 0.5, 0.25, 0.1799], ["Ga", 0.75, 0.0, 0.1799], ["Ga", 0.5, 0.75, 0.1799], ["Ga", 0.75, 0.5, 0.1799], ["As", 0.125, 0.125, 0.1349], ["As", 0.375, 0.375, 0.1349], ["As", 0.125, 0.625, 0.1349], ["As", 0.375, 0.875, 0.1349], ["As", 0.625, 0.125, 0.1349], ["As", 0.875, 0.375, 0.1349], ["As", 0.625, 0.625, 0.1349], ["As", 0.875, 0.875, 0.1349], ["Ga", 0.0025, 0.9945, 0.0918], ["Ga", 0.2508, 0.2553, 0.0894], ["Ga", 0.9952, 0.5061, 0.0878], ["Ga", 0.248, 0.759, 0.0897], ["Ga", 0.504, 0.9912, 0.0873], ["Ga", 0.7527, 0.2498, 0.0924], ["Ga", 0.4973, 0.5034, 0.0908], ["Ga", 0.7487, 0.7557, 0.0864], ["As", 0.1295, 0.3895, 0.043], ["As", 0.3823, 0.1293, 0.0474], ["As", 0.1284, 0.8901, 0.043], ["As", 0.3812, 0.6405, 0.0471], ["As", 0.6325, 0.3786, 0.0505], ["As", 0.8761, 0.1187, 0.0484], ["As", 0.6293, 0.8726, 0.035], ["As", 0.8747, 0.6356, 0.039], ["Ga", 0.0186, 0.2287, 0.0101], ["Ga", 0.2419, 0.0416, 0.9998], ["Ga", 0.0141, 0.7638, 0.9953], ["Ga", 0.2434, 0.5435, 0.0004], ["Ga", 0.5238, 0.2428, 0.0066], ["Ga", 0.7398, 0.0355, 0.9957], ["Ga", 0.5201, 0.7098, 0.9894], ["Ga", 0.7286, 0.5107, 0.0009], ["O", 0.7699, 0.2454, 0.6968], ["O", 0.2343, 0.8672, 0.6751], ["O", 0.3093, 0.4654, 0.6305], ["Al", 0.5478, 0.2665, 0.6037], ["O", 0.2412, 0.8172, 0.5013], ["Al", 0.9275, 0.933, 0.5252], ["O", 0.8619, 0.8461, 0.8795], ["Si", 0.1876, 0.2582, 0.7159], ["O", 0.5301, 0.0031, 0.9502], ["Al", 0.6213, 0.1067, 0.9269], ["Al", 0.7756, 0.0502, 0.601], ["O", 0.664, 0.6471, 0.6419], ["O", 0.1218, 0.6478, 0.9747], ["Al", 0.4718, 0.0586, 0.7607], ["O", 0.0102, 0.8384, 0.554], ["Al", 0.5678, 0.3193, 0.8555], ["O", 0.9936, 0.1556, 0.8067], ["N", 0.6949, 0.944, 0.639], ["O", 0.4801, 0.8452, 0.4894], ["O", 0.8838, 0.8827, 0.4729], ["O", 0.9389, 0.5998, 0.5285], ["O", 0.2977, 0.9428, 0.9604], ["O", 0.1617, 0.932, 0.7516], ["Si", 0.6488, 0.5323, 0.6107], ["O", 0.1021, 0.3744, 0.7329], ["O", 0.3497, 0.7812, 0.7399], ["O", 0.5578, 0.4354, 0.8964], ["O", 0.129, 0.2364, 0.881], ["O", 0.8594, 0.1857, 0.6134], ["Al", 0.1537, 0.8894, 0.8065], ["Al", 0.8064, 0.2996, 0.6477], ["O", 0.9086, 0.3772, 0.7852], ["O", 0.0985, 0.6276, 0.4692], ["Al", 0.3782, 0.5871, 0.5858], ["O", 0.1252, 0.7328, 0.814], ["Al", 0.7477, 0.9583, 0.7409], ["Al", 0.6785, 0.5198, 0.9171], ["O", 0.2224, 0.2368, 0.5059], ["O", 0.7237, 0.5362, 0.761], ["O", 0.5654, 0.3103, 0.5461], ["O", 0.8886, 0.6968, 0.8235], ["O", 0.9539, 0.3634, 0.6418], ["Al", 0.0133, 0.0362, 0.7599], ["Si", 0.2808, 0.8975, 0.7221], ["O", 0.6213, 0.0785, 0.7336], ["Al", 0.1281, 0.1253, 0.5297], ["O", 0.652, 0.1721, 0.9791], ["O", 0.0468, 0.0241, 0.498], ["N", 0.3322, 0.5353, 0.9514], ["O", 0.8879, 0.0053, 0.7298], ["N", 0.0866, 0.4278, 0.9155], ["O", 0.9726, 0.0527, 0.8929], ["Si", 0.4172, 0.9328, 0.9328], ["Al", 0.3346, 0.2813, 0.7945], ["O", 0.6936, 0.7265, 0.5002], ["Si", 0.9658, 0.5036, 0.6546], ["Al", 0.9067, 0.3118, 0.5133], ["O", 0.5743, 0.3092, 0.7344], ["Al", 0.8686, 0.4953, 0.7486], ["Al", 0.2646, 0.7086, 0.8381], ["Si", 0.6088, 0.8672, 0.8145], ["O", 0.1019, 0.4415, 0.5136], ["O", 0.6334, 0.1296, 0.5853], ["O", 0.609, 0.1099, 0.4802], ["Al", 0.918, 0.4488, 0.9103], ["O", 0.146, 0.3296, 0.5888], ["O", 0.8753, 0.5066, 0.6934], ["O", 0.9987, 0.9293, 0.8052], ["N", 0.4563, 0.78, 0.9363], ["Al", 0.2725, 0.3126, 0.6235], ["O", 0.2061, 0.0851, 0.5747], ["Al", 0.0737, 0.1099, 0.852], ["Al", 0.8227, 0.373, 0.8338], ["O", 0.1797, 0.3174, 0.8115], ["Si", 0.1523, 0.3897, 0.8616], ["Si", 0.0797, 0.5803, 0.5183], ["O", 0.5184, 0.5152, 0.592], ["N", 0.5911, 0.5617, 0.9683], ["O", 0.4091, 0.3654, 0.4737], ["Al", 0.3729, 0.8619, 0.5332], ["Si", 0.892, 0.9419, 0.9172], ["O", 0.735, 0.5582, 0.5702], ["Al", 0.2583, 0.58, 0.6611], ["O", 0.5124, 0.5657, 0.7455], ["O", 0.6801, 0.3894, 0.6267], ["O", 0.4016, 0.0199, 0.538], ["Al", 0.6364, 0.667, 0.7511], ["O", 0.3218, 0.5968, 0.8042], ["Si", 0.6359, 0.2088, 0.707], ["Al", 0.5574, 0.0329, 0.6346], ["O", 0.6885, 0.7901, 0.7157], ["N", 0.4133, 0.9837, 0.6215], ["O", 0.154, 0.1712, 0.9762], ["Al", 0.109, 0.5923, 0.9217], ["Al", 0.3562, 0.9976, 0.8348], ["O", 0.9572, 0.6202, 0.9107], ["Al", 0.8771, 0.1726, 0.9148], ["Al", 0.0443, 0.2844, 0.7796], ["Al", 0.1087, 0.2738, 0.9351], ["O", 0.2662, 0.57, 0.7178], ["O", 0.9521, 0.8717, 0.9556], ["O", 0.0937, 0.167, 0.7386], ["O", 0.388, 0.1343, 0.8023], ["Al", 0.1204, 0.5255, 0.727], ["O", 0.3045, 0.8495, 0.8236], ["O", 0.8729, 0.2928, 0.8791], ["O", 0.1973, 0.2538, 0.6664], ["O", 0.3102, 0.2762, 0.7398], ["O", 0.374, 0.0064, 0.7237], ["O", 0.3339, 0.6863, 0.6307], ["O", 0.573, 0.1814, 0.6598], ["Al", 0.6873, 0.7934, 0.6594], ["O", 0.336, 0.4637, 0.5475], ["O", 0.3937, 0.9856, 0.8868], ["N", 0.7841, 0.0423, 0.9338], ["O", 0.7965, 0.4559, 0.9475], ["O", 0.9093, 0.3809, 0.4652], ["O", 0.0959, 0.5508, 0.6703], ["O", 0.2652, 0.8526, 0.5779], ["N", 0.3899, 0.2254, 0.5981], ["Al", 0.6414, 0.177, 0.5301], ["O", 0.8175, 0.5016, 0.8675], ["Al", 0.4678, 0.4516, 0.9482], ["O", 0.0041, 0.5822, 0.7576], ["Al", 0.1511, 0.7952, 0.5491], ["O", 0.6789, 0.3545, 0.8167], ["Al", 0.5566, 0.7381, 0.8904], ["O", 0.6025, 0.1929, 0.883], ["O", 0.161, 0.6399, 0.5537], ["Al", 0.3484, 0.6635, 0.9202], ["O", 0.5277, 0.5478, 0.496], ["O", 0.1917, 0.0251, 0.8356], ["Si", 0.8742, 0.5372, 0.5676], ["O", 0.8971, 0.3945, 0.5625], ["O", 0.2144, 0.6809, 0.8915], ["O", 0.4388, 0.7118, 0.5513], ["O", 0.8191, 0.006, 0.5519], ["O", 0.0017, 0.2133, 0.5413], ["O", 0.5019, 0.9559, 0.8004], ["N", 0.4599, 0.3802, 0.813], ["Al", 0.5469, 0.7035, 0.5096], ["Al", 0.2135, 0.3668, 0.5396], ["O", 0.6016, 0.8625, 0.8652], ["O", 0.5835, 0.7347, 0.7965], ["O", 0.2858, 0.432, 0.8703], ["O", 0.4383, 0.6375, 0.8719], ["Al", 0.0222, 0.6217, 0.8118], ["Al", 0.3739, 0.6362, 0.7529], ["Al", 0.3187, 0.8527, 0.6297], ["Al", 0.3956, 0.5035, 0.8422], ["Al", 0.843, 0.6719, 0.8774], ["Al", 0.991, 0.2825, 0.5925], ["O", 0.0689, 0.4948, 0.8383], ["O", 0.7703, 0.2387, 0.507], ["O", 0.4462, 0.3101, 0.964], ["O", 0.9309, 0.5779, 0.613], ["Al", 0.8706, 0.8585, 0.8216], ["O", 0.9583, 0.2502, 0.9535], ["Si", 0.3509, 0.0796, 0.5833], ["N", 0.7405, 0.9119, 0.7956], ["Al", 0.472, 0.4208, 0.5245], ["Al", 0.5841, 0.4233, 0.7721], ["O", 0.6938, 0.665, 0.8965]]}, "structure_after_r2scan": {"lattice_angstrom": [[11.336, 0.0, 0.0], [0.0, 11.336, 0.0], [0.0, 0.0, 31.506]], "sites_fractional": [["Ga", 0.9849, 0.9764, 0.4436], ["Ga", 0.2875, 0.2592, 0.4535], ["Ga", 0.9964, 0.4803, 0.4389], ["Ga", 0.2114, 0.7338, 0.4508], ["Ga", 0.5146, 0.9756, 0.4569], ["Ga", 0.7196, 0.2118, 0.4494], ["Ga", 0.48, 0.4815, 0.4429], ["Ga", 0.7651, 0.7658, 0.4543], ["As", 0.144, 0.365, 0.4042], ["As", 0.3795, 0.1056, 0.4109], ["As", 0.1213, 0.8684, 0.4009], ["As", 0.3646, 0.6294, 0.4066], ["As", 0.6248, 0.3657, 0.4052], ["As", 0.8715, 0.1223, 0.4048], ["As", 0.6336, 0.8716, 0.4044], ["As", 0.8689, 0.6238, 0.4058], ["Ga", 0.0025, 0.2504, 0.3607], ["Ga", 0.2509, 0.0003, 0.3604], ["Ga", 0.9924, 0.7431, 0.3588], ["Ga", 0.2507, 0.5007, 0.3588], ["Ga", 0.4949, 0.2413, 0.3615], ["Ga", 0.7493, 0.9985, 0.3587], ["Ga", 0.5004, 0.7512, 0.3611], ["Ga", 0.7484, 0.498, 0.3603], ["As", 0.125, 0.125, 0.3148], ["As", 0.375, 0.375, 0.3148], ["As", 0.125, 0.625, 0.3148], ["As", 0.375, 0.875, 0.3148], ["As", 0.625, 0.125, 0.3148], ["As", 0.875, 0.375, 0.3148], ["As", 0.625, 0.625, 0.3148], ["As", 0.875, 0.875, 0.3148], ["Ga", 0.0, 0.0, 0.2699], ["Ga", 0.25, 0.25, 0.2699], ["Ga", 0.0, 0.5, 0.2699], ["Ga", 0.25, 0.75, 0.2699], ["Ga", 0.5, 0.0, 0.2699], ["Ga", 0.75, 0.25, 0.2699], ["Ga", 0.5, 0.5, 0.2699], ["Ga", 0.75, 0.75, 0.2699], ["As", 0.125, 0.375, 0.2249], ["As", 0.375, 0.125, 0.2249], ["As", 0.125, 0.875, 0.2249], ["As", 0.375, 0.625, 0.2249], ["As", 0.625, 0.375, 0.2249], ["As", 0.875, 0.125, 0.2249], ["As", 0.625, 0.875, 0.2249], ["As", 0.875, 0.625, 0.2249], ["Ga", 0.0, 0.25, 0.1799], ["Ga", 0.25, 0.0, 0.1799], ["Ga", 0.0, 0.75, 0.1799], ["Ga", 0.25, 0.5, 0.1799], ["Ga", 0.5, 0.25, 0.1799], ["Ga", 0.75, 0.0, 0.1799], ["Ga", 0.5, 0.75, 0.1799], ["Ga", 0.75, 0.5, 0.1799], ["As", 0.125, 0.125, 0.1349], ["As", 0.375, 0.375, 0.1349], ["As", 0.125, 0.625, 0.1349], ["As", 0.375, 0.875, 0.1349], ["As", 0.625, 0.125, 0.1349], ["As", 0.875, 0.375, 0.1349], ["As", 0.625, 0.625, 0.1349], ["As", 0.875, 0.875, 0.1349], ["Ga", 0.002, 0.9944, 0.0918], ["Ga", 0.2497, 0.2555, 0.0896], ["Ga", 0.9943, 0.5063, 0.0878], ["Ga", 0.2471, 0.7596, 0.0897], ["Ga", 0.5032, 0.991, 0.0874], ["Ga", 0.752, 0.25, 0.0924], ["Ga", 0.4969, 0.5037, 0.091], ["Ga", 0.7473, 0.7555, 0.0864], ["As", 0.127, 0.3879, 0.0429], ["As", 0.3795, 0.1283, 0.0478], ["As", 0.1266, 0.889, 0.0428], ["As", 0.3785, 0.639, 0.0471], ["As", 0.6304, 0.3774, 0.0505], ["As", 0.872, 0.116, 0.0487], ["As", 0.6246, 0.87, 0.0348], ["As", 0.8716, 0.6336, 0.0391], ["Ga", 0.014, 0.2269, 0.011], ["Ga", 0.2387, 0.0409, 0.0001], ["Ga", 0.0094, 0.762, 0.996], ["Ga", 0.239, 0.5417, 0.0005], ["Ga", 0.5199, 0.2416, 0.007], ["Ga", 0.735, 0.0326, 0.9965], ["Ga", 0.5147, 0.7053, 0.9886], ["Ga", 0.7253, 0.5085, 0.0006], ["O", 0.7533, 0.2465, 0.6954], ["O", 0.2244, 0.8626, 0.6754], ["O", 0.299, 0.4603, 0.6294], ["Al", 0.5347, 0.258, 0.602], ["O", 0.2297, 0.8136, 0.501], ["Al", 0.9176, 0.9262, 0.5245], ["O", 0.8553, 0.8447, 0.8792], ["Si", 0.1824, 0.2587, 0.7168], ["O", 0.5245, 0.9993, 0.9508], ["Al", 0.6159, 0.1033, 0.9279], ["Al", 0.7627, 0.0384, 0.5999], ["O", 0.6438, 0.6376, 0.6342], ["O", 0.1152, 0.6443, 0.9752], ["Al", 0.4597, 0.0559, 0.7612], ["O", 0.9981, 0.8312, 0.5541], ["Al", 0.5596, 0.3146, 0.8564], ["O", 0.9906, 0.1541, 0.8083], ["N", 0.6805, 0.9326, 0.6371], ["O", 0.4688, 0.8423, 0.4886], ["O", 0.8775, 0.8765, 0.4719], ["O", 0.9293, 0.5942, 0.5274], ["O", 0.2933, 0.9399, 0.9612], ["O", 0.156, 0.9311, 0.7525], ["Si", 0.6331, 0.5214, 0.605], ["O", 0.0943, 0.3729, 0.7337], ["O", 0.3384, 0.7763, 0.7407], ["O", 0.5526, 0.4321, 0.8967], ["O", 0.1241, 0.235, 0.8823], ["O", 0.8463, 0.1763, 0.6124], ["Al", 0.1444, 0.8839, 0.807], ["Al", 0.7907, 0.2913, 0.6451], ["O", 0.8982, 0.3709, 0.7853], ["O", 0.0923, 0.6235, 0.469], ["Al", 0.3618, 0.5834, 0.5832], ["O", 0.1143, 0.7275, 0.8143], ["Al", 0.7466, 0.0052, 0.7497], ["Al", 0.6746, 0.5167, 0.9162], ["O", 0.2123, 0.2308, 0.5055], ["O", 0.7091, 0.5233, 0.7616], ["O", 0.553, 0.3011, 0.545], ["O", 0.878, 0.6946, 0.8233], ["O", 0.9382, 0.3568, 0.6405], ["Al", 0.0138, 0.04, 0.7623], ["Si", 0.2728, 0.8932, 0.7221], ["O", 0.6111, 0.0888, 0.7366], ["Al", 0.1186, 0.1188, 0.5292], ["O", 0.6476, 0.1685, 0.9801], ["O", 0.0388, 0.016, 0.4981], ["N", 0.3294, 0.5342, 0.952], ["O", 0.8843, 0.0333, 0.7331], ["N", 0.0783, 0.4262, 0.916], ["O", 0.9676, 0.0504, 0.8936], ["Si", 0.4117, 0.9296, 0.933], ["Al", 0.3263, 0.2777, 0.7956], ["O", 0.6827, 0.7251, 0.4998], ["Si", 0.95, 0.497, 0.6534], ["Al", 0.8975, 0.3042, 0.5122], ["O", 0.5569, 0.3128, 0.7325], ["Al", 0.8546, 0.4874, 0.7483], ["Al", 0.2541, 0.703, 0.8382], ["Si", 0.6016, 0.864, 0.8131], ["O", 0.0903, 0.4362, 0.5125], ["O", 0.6205, 0.121, 0.5849], ["O", 0.6014, 0.1037, 0.4792], ["Al", 0.9108, 0.4467, 0.9096], ["O", 0.1339, 0.3238, 0.5884], ["O", 0.8641, 0.5013, 0.6934], ["O", 0.9902, 0.9254, 0.8042], ["N", 0.4505, 0.7774, 0.9356], ["Al", 0.261, 0.3077, 0.6229], ["O", 0.1931, 0.0806, 0.5752], ["Al", 0.0696, 0.1089, 0.8537], ["Al", 0.8124, 0.3679, 0.8341], ["O", 0.1725, 0.3153, 0.8127], ["Si", 0.1432, 0.3879, 0.8627], ["Si", 0.0706, 0.5754, 0.5176], ["O", 0.5031, 0.5038, 0.5847], ["N", 0.5879, 0.5589, 0.9684], ["O", 0.4036, 0.3611, 0.4743], ["Al", 0.3609, 0.8584, 0.5325], ["Si", 0.8867, 0.9391, 0.9173], ["O", 0.7222, 0.5424, 0.5651], ["Al", 0.2452, 0.5738, 0.6595], ["O", 0.4957, 0.5573, 0.7482], ["O", 0.6625, 0.3798, 0.6234], ["O", 0.3882, 0.0157, 0.538], ["Al", 0.622, 0.6544, 0.75], ["O", 0.3087, 0.5909, 0.8042], ["Si", 0.6185, 0.2131, 0.7054], ["Al", 0.5462, 0.0242, 0.6334], ["O", 0.6624, 0.7521, 0.7102], ["N", 0.4001, 0.9784, 0.6214], ["O", 0.1509, 0.1718, 0.9773], ["Al", 0.0998, 0.5907, 0.9222], ["Al", 0.3468, 0.9916, 0.8353], ["O", 0.9491, 0.6179, 0.9097], ["Al", 0.8714, 0.1706, 0.9157], ["Al", 0.038, 0.2839, 0.7807], ["Al", 0.1032, 0.2731, 0.9364], ["O", 0.2508, 0.568, 0.7164], ["O", 0.9476, 0.8677, 0.9553], ["O", 0.0937, 0.1665, 0.7409], ["O", 0.3766, 0.1291, 0.8029], ["Al", 0.1045, 0.5235, 0.7253], ["O", 0.2948, 0.8438, 0.8244], ["O", 0.8672, 0.2906, 0.8797], ["O", 0.1892, 0.2527, 0.6673], ["O", 0.3047, 0.2768, 0.7407], ["O", 0.3669, 0.0016, 0.7232], ["O", 0.3202, 0.6809, 0.6293], ["O", 0.559, 0.1742, 0.6593], ["Al", 0.6679, 0.7798, 0.6568], ["O", 0.3201, 0.4599, 0.5456], ["O", 0.3868, 0.9831, 0.8871], ["N", 0.7793, 0.0392, 0.9345], ["O", 0.7923, 0.4541, 0.9476], ["O", 0.9013, 0.3722, 0.4638], ["O", 0.0816, 0.5436, 0.6685], ["O", 0.2523, 0.8486, 0.5775], ["N", 0.3769, 0.2195, 0.5977], ["Al", 0.6311, 0.1699, 0.5293], ["O", 0.8047, 0.4978, 0.8677], ["Al", 0.4647, 0.4493, 0.9486], ["O", 0.9898, 0.5767, 0.7575], ["Al", 0.1394, 0.7905, 0.5485], ["O", 0.6698, 0.3448, 0.8168], ["Al", 0.5491, 0.7357, 0.8892], ["O", 0.5965, 0.1891, 0.884], ["O", 0.1509, 0.6347, 0.5536], ["Al", 0.3416, 0.6609, 0.9198], ["O", 0.5182, 0.5451, 0.4961], ["O", 0.1826, 0.019, 0.8366], ["Si", 0.8623, 0.5291, 0.5655], ["O", 0.8892, 0.3873, 0.5612], ["O", 0.2059, 0.6776, 0.892], ["O", 0.4258, 0.7087, 0.5502], ["O", 0.8068, 0.9983, 0.5505], ["O", 0.9919, 0.2061, 0.5405], ["O", 0.4919, 0.9501, 0.7995], ["N", 0.4509, 0.3744, 0.8146], ["Al", 0.5353, 0.7014, 0.5085], ["Al", 0.2008, 0.3607, 0.5388], ["O", 0.5942, 0.8598, 0.8639], ["O", 0.5852, 0.7299, 0.7962], ["O", 0.2759, 0.4323, 0.8712], ["O", 0.4303, 0.6342, 0.8712], ["Al", 0.0106, 0.6165, 0.8115], ["Al", 0.3582, 0.6295, 0.7524], ["Al", 0.3058, 0.8476, 0.6291], ["Al", 0.3856, 0.4997, 0.842], ["Al", 0.834, 0.6712, 0.8773], ["Al", 0.9793, 0.2746, 0.5915], ["O", 0.0557, 0.4889, 0.8384], ["O", 0.7601, 0.2334, 0.5068], ["O", 0.442, 0.3077, 0.9643], ["O", 0.9119, 0.571, 0.612], ["Al", 0.8622, 0.8559, 0.821], ["O", 0.9532, 0.2461, 0.9546], ["Si", 0.3378, 0.0743, 0.5834], ["N", 0.7327, 0.9183, 0.796], ["Al", 0.4637, 0.4204, 0.5267], ["Al", 0.5722, 0.4182, 0.773], ["O", 0.6864, 0.6642, 0.897]]}, "definitions": "The barrier for holes is the channel's valence edge less the insulator's, and that for electrons is the insulator's conduction edge less the channel's. By our own rule, the glass's valence edge passes over one filled level for every 20 anions, which in oxides usually puts it 0.2 to 0.7 eV under the highest, and with nitrogen can put it further. Its conduction edge passes over up to as many empty levels that are spread over fewer than ten atoms.", "run_times": ["r²SCAN and HSE06 on the channel's crystal in our DFT code (8 atoms): 46 s on 16 vCPUs (Intel Xeon).", "melt, quench and vibrations of the glass with PET-MAD, 6 runs (126 atoms): 1,116 to 2,886 s each on 4 vCPUs (AMD EPYC, Intel Xeon).", "r²SCAN relaxation of the glass in our DFT code, 6 runs (126 atoms): 120 to 196 s each on 16 vCPUs (AMD EPYC, Intel Xeon).", "levels of the glass in our DFT code, once with HSE06 and twice with dielectric-dependent PBE0, 6 runs (126 atoms): 139 to 372 s each on 16 vCPUs (AMD EPYC).", "melt and quench of the insulator on the channel with PET-MAD, 10 runs (251 atoms): 688 to 3,510 s each on 16 vCPUs (AMD EPYC, Intel Xeon).", "r²SCAN relaxation of the stack in our DFT code, 10 runs (251 atoms): 150 to 389 s each on 16 vCPUs (AMD EPYC, Intel Xeon)."]}